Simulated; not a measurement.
{"formula": "C20H18N2O8", "space_group": "P-1", "property": "relaxed structure and formation energy", "method": {"name": "r²SCAN+rVV10", "program": "dft", "known_error": "On molecular and organic crystals with hydrogen in our tests, none with a Hubbard U, it put 14 formation energies 0.1 eV per atom below their measured enthalpies, and made volumes 5% too small, on average. Its competing phases and elements may have used any of our builds. Put on one zero, their energies agreed within 0.13 meV per atom in nine of ten, but about one magnetic run in fifty ended in another state."}, "notes": ["The hull is built from a list of measured and predicted phases of these elements, in the same method. Most of those were relaxed by a learned potential and then loosely by DFT, which in a few left the potential's cell as it was.", "The formation energy leaves out zero-point energy, which matters with so much hydrogen, and in our tests those of compounds rich in N–H bonds lay 0.06 to 0.19 eV per atom below their measured enthalpies.", "The cohesive energy is relative to free atoms, and not to free molecules.", "An organic compound can lie far above the hull and still keep, since its bonds change only over high barriers.", "The groups are judged by their atoms' distances, and leave out bonds to metals.", "A label such as C1 counts that element's sites, in the structure's order.", "The formation energy is relative to graphite, H₂ molecules, O₂ molecules and N₂ molecules.", "Our list of phases has no other structure of this formula, so none was compared.", "In a crystal of molecules, the gap in r²SCAN+rVV10 was typically 35 to 45% narrower than by G₀W₀ in our tests."], "values": {"formation_energy_eV_per_atom": -0.351, "energy_above_hull_meV_per_atom": 218, "cohesive_energy_eV_per_atom": 5.11, "band_gap_eV": 2.51, "gap_is_direct": false, "least_direct_gap_eV": 2.6, "density_g_per_cm3": 1.6, "volume_Å3_per_atom": 8.95, "magnetic_order": "none", "covalent_groups_of_non_metals_per_formula_unit": {"C4H2O4": 1, "C12H12N2": 1, "C4H4O4": 1}, "dimensions_of_bonding": 0, "is_polar": false, "nearest_neighbours_Å": {"H–O": 1.04, "C–H": 1.08, "H–N": 1.09, "C–O": 1.22, "C–N": 1.34}, "neighbours": {"C1 and C10": "2 O at 1.22 to 1.32 Å (121 to 124° apart) and 1 C at 1.48 to 1.49 Å", "C2, C3, C5, C6, C8 and C9": "1 H at 1.08 to 1.09 Å and 2 C at 1.33 to 1.49 Å (C–C–C 119 to 125°)", "C4": "1 H at 1.08 Å, 1 N at 1.34 Å and 1 C at 1.38 Å (N–C–C 121°)", "C7": "1 N at 1.36 Å and 2 C at 1.39 and 1.44 Å", "H1, H2, H3, H4, H7, H8 and H9": "1 C at 1.08 to 1.09 Å", "H5": "1 N at 1.09 Å, facing 1 O at 1.53 Å (N–H···O 175°)", "H6": "1 O at 1.04 Å, facing 1 O at 1.50 Å (O–H···O 179°)", "O1, O2 and O3": "1 C at 1.22 to 1.27 Å", "O4": "1 H at 1.04 Å and 1 C at 1.32 Å", "N": "1 H at 1.09 Å and 2 C at 1.34 and 1.36 Å (C–N–C 122°)"}, "lowest_mixture_of_other_formulas": [{"formula": "C", "share_of_atoms": 0.396}, {"formula": "(NH4)2CO3·H2O", "space_group": "Pnma", "share_of_atoms": 0.354, "formation_energy_eV_per_atom": -0.855, "structure_is_from": "OQMD"}, {"formula": "H2O", "space_group": "R-3", "share_of_atoms": 0.25, "formation_energy_eV_per_atom": -1.067, "structure_is_from": "the Materials Project"}], "energy_above_that_mixture_meV_per_atom": 218}, "measured": ["Measured at an unlisted temperature: a = 3.880 Å, b = 10.058 Å, c = 12.438 Å, α = 76.64°, β = 88.30° and γ = 82.26° (CrystEngComm, 2013; COD 7209624). The relaxed volume is 8.2% smaller. In the measured cell, the relaxed fractional coordinates put every atom but H within 0.11 Å of its measured place, and every H within 0.27 Å. A measured place of H is often rough, above all where it was found with X-rays, which hardly see H and put it too near the atom that it is bonded to.", "Measured: volume 9.98 Å³/atom (296 K, diffraction).", "Measured: volume 9.65 Å³/atom (293 K, diffraction).", "Measured: volume 9.54 Å³/atom (291 K, diffraction)."], "structure": {"cell": {"a": 3.676, "b": 9.808, "c": 12.531, "alpha": 76.22, "beta": 86.28, "gamma": 78.24}, "sites": [["C", "2i", -0.004, 0.0991, 0.1165], ["C", "2i", 0.0604, 0.0039, 0.9482], ["C", "2i", 0.0996, 0.4305, 0.3639], ["C", "2i", 0.1152, 0.3406, 0.2933], ["C", "2i", 0.1959, 0.5634, 0.3236], ["C", "2i", 0.3073, 0.6016, 0.2145], ["C", "2i", 0.328, 0.5069, 0.1463], ["C", "2i", 0.4409, 0.0086, 0.5498], ["C", "2i", 0.4646, 0.5441, 0.0347], ["C", "2i", 0.4932, 0.8684, 0.4095], ["H", "2i", 0.0093, 0.3951, 0.4478], ["H", "2i", 0.0363, 0.2369, 0.3163], ["H", "2i", 0.2068, 0.0884, 0.9078], ["H", "2i", 0.1911, 0.6378, 0.3756], ["H", "2i", 0.2105, 0.3043, 0.1382], ["H", "2i", 0.275, 0.0496, 0.7303], ["H", "2i", 0.2943, 0.9324, 0.603], ["H", "2i", 0.3865, 0.7042, 0.1817], ["H", "2i", 0.5169, 0.652, 0.0105], ["O", "2i", 0.1117, 0.9217, 0.7839], ["O", "2i", 0.1484, 0.2022, 0.069], ["O", "2i", 0.3377, 0.7765, 0.4664], ["O", "2i", 0.3892, 0.1372, 0.6913], ["N", "2i", 0.2267, 0.379, 0.1886]], "relaxed_in": "r²SCAN+rVV10", "before_relaxation": {"source": "a measured one from the Crystallography Open Database", "space_group": "P-1", "cell": {"a": 3.88, "b": 10.058, "c": 12.438, "alpha": 76.64, "beta": 88.3, "gamma": 82.26}, "sites": [["C", "2i", 0.0016, 0.0964, 0.1176], ["C", "2i", 0.0513, 0.0046, 0.9487], ["C", "2i", 0.0796, 0.434, 0.3585], ["C", "2i", 0.1011, 0.3449, 0.2894], ["C", "2i", 0.178, 0.5623, 0.3176], ["C", "2i", 0.2954, 0.5967, 0.2117], ["C", "2i", 0.3213, 0.5044, 0.1453], ["C", "2i", 0.4494, 0.0082, 0.549], ["C", "2i", 0.4597, 0.5413, 0.0331], ["C", "2i", 0.4854, 0.8704, 0.4102], ["H", "2i", 0.0009, 0.4084, 0.4307], ["H", "2i", 0.0333, 0.258, 0.3154], ["H", "2i", 0.1645, 0.0794, 0.9152], ["H", "2i", 0.1645, 0.6255, 0.3621], ["H", "2i", 0.2243, 0.3217, 0.1447], ["H", "2i", 0.2821, 0.0435, 0.7297], ["H", "2i", 0.333, 0.9415, 0.5944], ["H", "2i", 0.3588, 0.6841, 0.1841], ["H", "2i", 0.4933, 0.6329, 0.0064], ["O", "2i", 0.1008, 0.9232, 0.7849], ["O", "2i", 0.1518, 0.1991, 0.0701], ["O", "2i", 0.3347, 0.7801, 0.465], ["O", "2i", 0.4008, 0.1355, 0.69], ["N", "2i", 0.2164, 0.3796, 0.1862]]}}, "notes_on_the_results": {"notes": ["DFT reaches this structure both by itself and after a learned potential has taken the relaxation's first steps. No distortion of lower symmetry was looked for, except any that an order of spins or orbitals brings, so the crystal may be unstable against one.", "Its volume ends 8% smaller than in the measured structure from which it began. The calculation leaves out thermal and zero-point expansion.", "The strongest bonds, judged by their lengths, form separate C₁₂H₁₂N₂, C₄H₄O₄ and C₄H₂O₄ groups, and the shortest contact between those is H–O at 1.50 Å. Between atoms other than H it is O–O at 2.53 Å.", "No moments survive from a start with parallel spins.", "The band gap is indirect, from a point near k = (0.2, 0.02, −0.18) to the zone-boundary point k = (0.5, 0.5, 0.5). The least direct gap lies at a point near k = (0.5, 0.42, 0.33). Here k is in the reciprocal axes of the conventional cell."]}, "run_times": {"relaxation_and_ground_state": ["The learned potential PET-MAD, first guess at the structure, which DFT may not use (48 atoms): 38 s on 4 vCPUs (AMD EPYC).", "r²SCAN+rVV10 single point, 2 runs (48 atoms, 20 k-points, spin-polarised): 13 to 16 s each on 16 vCPUs (Intel Xeon).", "r²SCAN+rVV10 relaxation, 5 runs (48 atoms): from 10 s (24 k-points, 2 steps) to 37 s (112 k-points, 2 steps) on 16 vCPUs (Intel Xeon), summing to 1.9 min.", "r²SCAN+rVV10 single point with band energies, 2 runs (48 atoms, 24 k-points): 16 s (bands at 106 k-points) and 20 s (bands at 46 k-points) on 16 vCPUs (Intel Xeon).", "Together these used 51 vCPU-minutes."]}}